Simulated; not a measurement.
{"formula": "SrAuScS3", "space_group": "Pnma", "property": "effective masses", "method": {"name": "r²SCAN without spin–orbit coupling or phonons, as the bare bands' conductivity masses, averaged over each edge's carriers at 300 K", "program": "The DFT code and BoltzTraP2 26.3.1"}, "notes": ["A carrier's mass is the harmonic mean over directions.", "The distance to the next band is the least at one k-point, among the states within 0.1 eV of the edge.", "Spin–orbit coupling on its heavy atoms can change the masses markedly.", "The remaining notes are on the crystal's structure and ground state.", "The ground state's two gaps alone don't show whether spin–orbit coupling has inverted the bands."], "caution": "Some of these results are doubtful; see the notes after them.", "structure": {"cell": {"a": 13.314, "b": 3.891, "c": 10.046}, "sites": [["Sr", "4c", 0.2349, 0.25, 0.0572], ["Au", "4c", 0.0207, 0.25, 0.9], ["Sc", "4c", 0.0097, 0.25, 0.3314], ["S", "4c", 0.0967, 0.25, 0.5589], ["S", "4c", 0.3694, 0.25, 0.7502], ["S", "4c", 0.3669, 0.25, 0.3544]], "relaxed_in": "r²SCAN", "starting_structure": "a calculated one from the Open Quantum Materials Database"}, "values": {"electron_mass_mₑ": 0.62, "electron_masses_by_direction_mₑ": {"along b": 0.35, "along a": 0.7, "along c": 2.0}, "electron_density_of_states_mass_mₑ": 0.75, "effective_density_of_conduction_states_at_300_K_per_cm3": 1.6e+19, "conduction_bottom_at": "Γ", "distance_to_the_next_conduction_band_eV": 0.27, "hole_mass_mₑ": 1.0, "hole_masses_by_direction_mₑ": {"along b": 0.42, "along c": 2.9, "along a": 5.7}, "hole_density_of_states_mass_mₑ": 1.6, "effective_density_of_valence_states_at_300_K_per_cm3": 5e+19, "valence_top_at": "Γ", "distance_to_the_next_valence_band_eV": 0.0}, "ground_state": {"method": "r²SCAN", "program": "dft", "energy_above_hull_meV_per_atom": 105, "magnetic_order": "none"}, "notes_on_the_results": {"notes": ["The gap of these bands, 0.29 eV, is well under HSE06's with spin–orbit coupling, 0.79, so their edges may be other states than the real ones, or have other shapes.", "The remaining notes are on the crystal's structure and ground state.", "In r²SCAN, a gap as narrow as this crystal's is often half the real one, or less."], "on_the_method": {"known_error": "These bands' gap is far from HSE06's, which our tests don't cover, and a light band's mass can then be off by a factor of two or more."}}, "run_times": {"this_property": ["r²SCAN single point with band energies, 6 runs (24 atoms, 48 k-points): from 11 s (bands at 28 k-points) to 38 s (bands at 320 k-points) on 16 vCPUs (AMD EPYC), summing to 2.4 min.", "BoltzTraP2, band interpolation and Boltzmann transport (24 atoms, 4 bands, 442 irreducible k-points): 8 s on 4 vCPUs (AMD EPYC).", "Together these used 39 vCPU-minutes."]}}